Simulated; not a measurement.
{"formula": "TiFeIr2", "space_group": "P4/mmm", "property": "magnetic moments under pressure", "method": {"name": "r²SCAN, from cells of slightly less and more volume with the shape and atoms relaxed, at 0 K", "program": "dft", "known_error": "In our tests of r²SCAN on three strongly magnetic metals, the net moment's fall with pressure was within 12% of the measured one in two of them, but three times too small in YFe₂, and in 29 crystals whose d ln m/d ln V was 1 or more, another meta-GGA found no magnetic order in half, and typically differed by a factor of two in the rest."}, "notes": ["The values leave out spin–orbit coupling.", "The remaining notes are on the crystal's structure and ground state.", "r²SCAN puts the magnetic metals Cr, Fe and Co too low in energy beside many of their compounds, so one that has been made can seem unstable, most of all where that element is among its competing phases.", "r²SCAN can give a metal moments that are too large, or that the real one lacks, and can choose the wrong order."], "caution": "Some of these results are doubtful; see the notes after them.", "values": {"log_moment_slope_with_log_volume": 0.98, "hydrostatic_bulk_modulus_GPa": 238}, "structure": {"cell": {"a": 4.007, "c": 3.475}, "sites": [["Ti", "1a", 0, 0, 0], ["Fe", "1c", 0.5, 0.5, 0], ["Ir", "2e", 0, 0.5, 0.5]], "relaxed_in": "r²SCAN", "starting_structure": "a calculated one from the Alexandria database"}, "ground_state": {"method": "r²SCAN", "program": "dft", "energy_above_hull_meV_per_atom": 11, "magnetic_order": "antiferromagnetic"}, "notes_on_the_results": {"notes": ["With 2% less and more volume (steps of 0.02 in ln V), and the shape and atoms relaxed, in the same magnetic order, the pressure changes by +4.94 and −4.57 GPa, which is a bulk modulus of 238 GPa. Each 1% of volume changes a by 0.42% and c by 0.15%.", "The integral of the spin density's size, which is 0.90 μB per atom, changes by −2.07% when squeezed and by +1.83% when stretched, so d ln m/d ln V is 0.98.", "Its elastic constants didn't settle whether the structure is mechanically stable, and these results are for it with its symmetry kept."]}, "run_times": {"this_property": ["r²SCAN relaxation in a fixed cell, 7 runs (8 atoms, 720 k-points, spin-polarised, 1 step): 6 to 23 s each on 16 vCPUs, summing to 83 s."]}}